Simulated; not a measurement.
{"formula": "Ti2NbZnC", "space_group": "P4/mmm", "property": "magnetic ground state among collinear orders", "method": {"name": "r²SCAN", "program": "dft", "known_error": "On metals with no moment on V to Ni or in an f shell in our tests, it told rightly whether a magnet has a net moment or is an antiferromagnet in 4 of 7, gave moments to 7 of 18 that have no magnetic order, and made weak magnets' moments several times too large. Its competing phases and elements may have used any of our builds. Put on one zero, their energies agreed within 0.13 meV per atom in nine of ten, but about one magnetic run in fifty ended in another state."}, "notes": ["The moments are spins alone, and a site's is that within a sphere whose radius is about 0.4 of its atom's shortest bond."], "caution": "Some of these results are doubtful; see the notes after them.", "structure": {"cell": {"a": 4.134, "c": 4.297}, "sites": [["Ti", "2e", 0, 0.5, 0.5], ["Nb", "1a", 0, 0, 0], ["Zn", "1c", 0.5, 0.5, 0], ["C", "1b", 0, 0, 0.5]], "relaxed_in": "r²SCAN", "starting_structure": "a calculated one from the Alexandria database"}, "values": {"magnetic_order": "antiferromagnetic", "kind_of_order_is_decided_in_this_method": false, "net_moment_μB_per_formula_unit": 0.0, "site_moments_μB": {"Ti": [0.16, -0.16]}, "list_of_orders": [{"order": "the ground state's order (spins opposed in all of the Ti–Ti pairs at 4.31 Å)", "energy_meV_per_magnetic_atom": -2.4}, {"order": "parallel spins (0.1 μB on Ti)", "energy_meV_per_magnetic_atom": 0}, {"order": "no moments", "energy_meV_per_magnetic_atom": 4.8}]}, "ground_state": {"method": "r²SCAN", "program": "dft", "energy_above_hull_meV_per_atom": 102}, "notes_on_the_results": {"notes": ["By their coarse meshes of k-points, the list's energies can be several meV off.", "The magnetic order is undecided, since the lowest states are too close to rank with confidence. One of them has a net moment of 0.6 μB per formula unit, and the values are for another. Spins are parallel out to 4.13 Å, and opposed in all of the Ti–Ti pairs at 4.30 Å and in all at 5.20 Å. The spins form alternating (001) layers, 4.3 Å apart. Only some starts reach its moments, and DFT often gives such a metal moments that the real one lacks, so this one's may not be real.", "This is the lowest state found from seven collinear starts. The list's distances and energies, per Ti, are from rougher runs with fewer k-points, on the structure relaxed from parallel spins. With the two compared states relaxed and with the full k-points, this state lies 2.5 meV per Ti below parallel spins."]}}